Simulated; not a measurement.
{"property": "capture of carriers at a defect's level", "host": "SiGe, ordered as zinc blende (the real alloy is random)", "formula": "SiGe", "space_group": "F-43m", "defect": "Ir on a site of Si", "symbol": "Ir_Si", "level": "(+1/0)", "series": ["Capture at the levels of Ir_Si in SiGe, ordered as zinc blende (the real alloy is random)", "Capture at the (+1/0) level of Ir_Si in SiGe, ordered as zinc blende (the real alloy is random), alone and with a neighbouring defect", "Capture at the (+1/0) level of defects on a site of Si in SiGe, ordered as zinc blende (the real alloy is random)", "Capture at the (+1/0) level of Ir on a group-IV site, in several hosts"], "method": "Every value is calculated by DFT, and not measured, in our plane-wave PAW DFT code. Each is under its method's name: the screened hybrid HSE06; DD-r²SCAN, which is r²SCAN with a share of 1/ε∞ = 0.081 of unscreened exact exchange; the middle-range hybrid HISS; or plain r²SCAN, whose gap is too narrow. The cell has 216 sites, on r²SCAN's lattice, with a shifted 2×2×2 k-mesh and smooth cutoffs centred on 360 eV (HSE06 and HISS) and 570 eV (DD-r²SCAN and r²SCAN). The defect's runs and the band edges take large frozen cores for Ge. Each charge's start came from a search of many sites, shapes and spins in r²SCAN and HSE06. HSE06 relaxed those starts. To find two states that a downhill path joins, one charge's structure is then given the other charge and relaxed. Each method relaxed both states at those spins, and followed each along the line through the minima, with closed shells kept unpolarised. Lower electronic states were searched for at both minima's structures, and not at the other points. The points take a looser SCF tolerance than the default, which moved a test's energy by under 0.2 meV. Where the carrier leaves its orbital on the defect, the difference of the two curves is extended as a straight line. Levels have Kumagai and Oba's correction (Phys. Rev. B 89, 195205), and count from that method's own band edges. Cross-sections follow Alkauskas, Yan and Van de Walle (Phys. Rev. B 90, 075202), on each method's anharmonic curves. All take HSE06's electron–phonon coupling with the bands within 26 meV of the edge, uncorrected for the cell's charge, and a point charge's Sommerfeld factor at HSE06's harmonic mean mass. That analysis is by our own code. There is no spin–orbit coupling, dispersion term, vibrational entropy or narrowing of the gap by vibrations.", "lab_check": {"result": "This kind missed most of the marks that were set before it was compared with measurements. Only its levels passed. The figures are HSE06's, mostly for Si, Ge and GaN, and no gate oxide or silicon nitride was checked.", "levels": "Passed in HSE06 and DD-r²SCAN, and missed in the other two. 55 of 57 were found, and missed by 0.13 eV on average (10% of the gap), and by up to 0.67. DD-r²SCAN's missed by 0.13, HISS's by 0.18 and r²SCAN's by 0.28. Differences within a host missed by 0.14 eV, which is 90% of their mean size, though those over 0.2 eV had the right sign in 93% of pairs. The only three in oxides (Ga₂O₃ and ZnO) were all about 0.4 eV too shallow (34 to 71% of their depth). HSE06's gaps of GaN and AlN are 8% too narrow, and the other hybrids' 5 to 16% too wide. Oxides' gaps may be further off.", "relaxation_energies": "Missed. 20 were too large by 0.17 eV on average (53% of the measured mean), as an offset and not a factor, and the other hybrids' were larger still. In GaN about 0.07 eV of that comes from how the measured ones are defined. Changes within a host were good to 28%, and those over 0.1 eV had the right sign in 96% of pairs. Ten phonon energies were 37% too low, largely as they leave out the ions beyond the cell.", "light": "Missed. All 16 energies were too low, by 0.45 eV on average (17%; DD-r²SCAN's missed by 12% and HISS's by 11%) and by up to 1.3 in ZnO, though changes over 0.2 eV within a host all had the right sign. Ten widths in GaN were within 11% on average, but their order was unreliable.", "cross_sections": "Missed badly. 30 of 44 got a value. The 16 that release under three times their relaxation energy were off by a median factor of 10, and by up to 10⁵. The other 14 were off by a median factor of about 6,000, and by up to 10¹⁰ or more, nearly all too low, as were all 7 at attractive centres.", "barriers": "Missed. The cross-sections' own had a value for only 11, which missed by 0.02 eV on average, or as much as their size. Of the 16 classical barriers on the curves, 8 were under 0.1 eV, and the rest were 0.12 to 2.3 eV. So a high barrier or a small cross-section here doesn't show that the real capture is slow."}, "known_error": "A random sample, of 69 levels of 25 defects, was repeated in HSE06 in a cell about twice as large, at one k-point. In gaps over 2 eV the levels moved by 0.3% of the gap on average, the relaxation energies by 1.5% of their mean and the barriers by 5% of theirs. In narrower gaps those were 1.3%, 7% and 27%, the last mostly in a few cases. Cross-sections typically moved under twofold, but at worst by over 10⁵ (in Ge). By the later, fuller set of those repeats, about one in nine distances between the minima, and one in seven Huang–Rhys factors, moved by 10% or more. Searching 26 crossings in all coordinates changed their barriers by about 20% of their mean, and lowered 5 by over 0.1 eV. In a small cell, VASP's HSE06 repeated 172 sums of the two relaxation energies to 0.3% of their mean in the wider gaps, and to 0.5% in the narrower. In one more it ended in another electronic state, and was 55% higher. A barrier that rests on an extended curve is rough. Searching 47 defects again, with three times the random moves, found a state that was over 0.1 eV lower at 5 of their 154 stable charges (3%), all in oxides.", "definitions": "Q is the mass-weighted distance along the straight line from the higher charge's minimum (x = 0) to the lower's (x = 1). A charge's relaxation energy is its energy at the other's structure above its own minimum. Its phonon energy is from the cell's curvature along Q about that minimum, and its Huang–Rhys factor counts the phonons in its relaxation. A barrier on the curves is the least classical energy at which the two states meet, with the carrier at its band's edge. Tunnelling or a crossing off the line can make a real activation energy far lower, and a repulsive centre's field adds to it. Marcus's is (released − λ)²/4λ, for the mean relaxation energy λ, where the two are within twofold. A capture is inverted if it releases more than the final charge's relaxation energy. Light's energies are vertical ones, between the level and that band's edge. They're given where they lie in the gap and both charges keep the carrier on the defect, and don't show that it glows. A width is at half height, for a Gaussian. It takes one vibration along the line for all those in the cell, and so is narrower than they would give wherever soft and stiff ones both take part. A cross-section is for direct capture by many phonons alone, into one final structure, and is the coefficient over √(3kT/m), with the density-of-states mass. It leaves out capture through excited or hydrogen-like states, other vibrations, Auger capture and light, so a real one can be far larger. The carrier is taken to be in its band, though many oxides trap holes by themselves. A host's atom between the sites, with an empty site beside it, has sometimes just swung aside by about 1 Å, with its bonds whole. A small v is a vacancy.", "notes_with_values_in_HSE06_unless_they_name_another_method": ["Some of these results are doubtful; see the notes after them."], "band_gap_eV": {"HSE06": 1.09, "DD-r²SCAN": 1.1, "HISS": 1.35, "r²SCAN": 0.77}, "level_above_valence_band_eV": {"HSE06": 0.52, "DD-r²SCAN": 0.51, "HISS": 0.62, "r²SCAN": 0.39}, "distance_between_the_minima_u½Å": {"HSE06": 2.57, "DD-r²SCAN": 2.33, "HISS": 2.46, "r²SCAN": 2.11}, "longest_move_of_an_atom_Å": {"HSE06": 0.11, "DD-r²SCAN": 0.1, "HISS": 0.1, "r²SCAN": 0.08}, "states": [{"charge": 1, "net_spin_μB": 0, "structure_in_HSE06": "One Ir lies on a 4-fold site of Si, with 4 Ge at 2.40 Å.", "relaxation_energy_eV": {"HSE06": 0.13, "DD-r²SCAN": 0.11, "HISS": 0.14, "r²SCAN": 0.09}, "phonon_energy_meV": {"HSE06": 13, "DD-r²SCAN": 13, "HISS": 14, "r²SCAN": 13}, "Huang_Rhys_factor": {"HSE06": 9.9, "DD-r²SCAN": 8.5, "HISS": 9.8, "r²SCAN": 6.9}}, {"charge": 0, "net_spin_μB": 1, "structure_in_HSE06": "One Ir lies on a 4-fold site of Si, with 4 Ge at 2.38 to 2.40 Å.", "relaxation_energy_eV": {"HSE06": 0.12, "DD-r²SCAN": 0.11, "HISS": 0.14, "r²SCAN": 0.03}, "phonon_energy_meV": {"HSE06": 13, "DD-r²SCAN": 13, "HISS": 14, "r²SCAN": 12}, "Huang_Rhys_factor": {"HSE06": 9.7, "DD-r²SCAN": 8.3, "HISS": 9.9, "r²SCAN": 2.5}}], "electron_capture": {"reaction": "Ir_Si(+1) + e⁻ → Ir_Si(0)", "centre": "attractive", "energy_released_eV": {"HSE06": 0.57, "DD-r²SCAN": 0.59, "HISS": 0.73, "r²SCAN": 0.39}, "barrier_rests_on_an_extended_curve_in": "HSE06, DD-r²SCAN and HISS", "barrier_on_the_curves_eV": {"HSE06": 0.45, "DD-r²SCAN": 0.58, "HISS": 0.67, "r²SCAN": "not found, as the level stops moving"}, "Marcus's_barrier_eV": {"HSE06": 0.39, "DD-r²SCAN": 0.5, "HISS": 0.65}, "emitted_light_eV": {"HSE06": 0.45, "DD-r²SCAN": 0.48, "HISS": 0.6, "r²SCAN": 0.36}, "its_width_at_0_K_eV": {"HSE06": 0.09, "DD-r²SCAN": 0.09, "HISS": 0.1, "r²SCAN": 0.02}, "absorbed_light_that_frees_the_carrier_eV": {"HSE06": 0.7, "DD-r²SCAN": 0.7, "HISS": 0.87, "r²SCAN": 0.48}, "doubts_on_the_cross_section": "In HSE06 the capture releases over three times its relaxation energy, where one vibration gives far too little, and other routes usually take over. An attractive centre often captures much faster through its hydrogen-like states.", "direct_multiphonon_cross_section_at_300_K_cm²": {"HSE06": 2.9e-20, "DD-r²SCAN": 8.7e-22, "HISS": 3.4e-23}, "its_range_among_the_hybrids_in_decades": 2.9, "in_HSE06": {"coupling_eV_per_u½Å": 0.0053, "coupling_taken_at": "Ir_Si(0)", "Sommerfeld_factor_at_300_K": 6.7, "coefficient_at_300_K_cm³_per_s": 5.9e-13, "cross_section_cm²": {"150 K": 1.2e-23, "450 K": 1.2e-18}, "its_activation_energy_near_300_K_eV": 0.27}}, "hole_capture": {"reaction": "Ir_Si(0) + h⁺ → Ir_Si(+1)", "centre": "neutral", "energy_released_eV": {"HSE06": 0.52, "DD-r²SCAN": 0.51, "HISS": 0.62, "r²SCAN": 0.39}, "barrier_rests_on_an_extended_curve_in": "HISS and r²SCAN", "barrier_on_the_curves_eV": {"HSE06": 0.46, "DD-r²SCAN": 0.53, "HISS": 0.63, "r²SCAN": 0.28}, "Marcus's_barrier_eV": {"HSE06": 0.31, "DD-r²SCAN": 0.36, "HISS": 0.42}, "emitted_light_eV": {"HSE06": 0.4, "DD-r²SCAN": 0.4, "HISS": 0.48, "r²SCAN": 0.3}, "its_width_at_0_K_eV": {"HSE06": 0.09, "DD-r²SCAN": 0.09, "HISS": 0.1, "r²SCAN": 0.08}, "absorbed_light_that_frees_the_carrier_eV": {"HSE06": 0.65, "DD-r²SCAN": 0.62, "HISS": 0.75, "r²SCAN": 0.42}, "doubts_on_the_cross_section": "In HSE06 the capture releases over three times its relaxation energy, where one vibration gives far too little, and other routes usually take over.", "direct_multiphonon_cross_section_at_300_K_cm²": {"HSE06": 7.4e-20, "DD-r²SCAN": 2.1e-20, "HISS": 1.1e-21, "r²SCAN": 6.1e-18}, "its_range_among_the_hybrids_in_decades": 1.8, "in_HSE06": {"coupling_eV_per_u½Å": 0.02, "coupling_taken_at": "Ir_Si(0)", "Sommerfeld_factor_at_300_K": 1.0, "coefficient_at_300_K_cm³_per_s": 1.3e-12, "cross_section_cm²": {"150 K": 7.7e-23, "450 K": 2.5e-18}, "its_activation_energy_near_300_K_eV": 0.24}}, "agreement_between_methods": {"the_level_lies": {"in the gap's lower half": "HSE06, DD-r²SCAN, HISS and r²SCAN"}, "the_lower_barrier_on_the_curves_is": {"neither, within 0.05 eV or both too high": "HSE06, DD-r²SCAN and HISS"}, "the_electron's_capture_is": {"inverted": "HSE06, DD-r²SCAN, HISS and r²SCAN"}, "the_hole's_capture_is": {"inverted": "HSE06, DD-r²SCAN, HISS and r²SCAN"}, "range_of_λ_among_the_hybrids_as_percent_of_its_mean": 20}, "atoms_in_HSE06": {"orbital_that_takes_the_carrier": "By Löwdin's projections at x = 0.5 and one k-point, which can make like atoms differ, it has 26% on Ge4 (mostly p) and 20% on Ir1 (mostly d), and 9% on the half of the atoms that is furthest from the defect.", "bonds_and_near_distances_that_change_most_Å_from_+1_to_0": ["Ge4–Si6 2.419 → 2.391", "Ge4–Si4 2.419 → 2.392", "Ge4–Si5 2.419 → 2.394", "Si2–Ge3 2.419 → 2.395", "Ge2–Si3 2.419 → 2.396", "Ge1–Si1 2.419 → 2.397"], "columns": "atom | place at x = 0, in Å from the defect's middle | move to x = 1, in Å | moments at x = 0 and 1, in μB", "nearest_atoms": ["Ir1 | 0.00 0.00 0.00 | 0.06 -0.06 0.06 | 0.00 0.32", "Ge1 | -1.38 1.38 1.38 | 0.01 -0.01 -0.09 | 0.00 0.04", "Ge2 | 1.38 1.38 -1.38 | -0.09 0.00 0.00 | 0.00 0.04", "Ge3 | -1.38 -1.38 -1.38 | 0.00 0.09 0.00 | 0.00 0.04", "Ge4 | 1.38 -1.38 1.38 | 0.06 -0.06 0.07 | 0.00 0.13", "Si1 | -2.77 2.77 -0.02 | -0.02 0.02 0.00 | 0.00 0.04", "Si2 | -2.77 0.02 -2.77 | -0.02 0.00 -0.02 | 0.00 0.04", "Si3 | -0.02 2.77 -2.77 | 0.00 0.02 -0.02 | 0.00 0.04", "Si4 | -0.02 -2.77 2.77 | 0.04 -0.02 0.03 | 0.00 0.02", "Si5 | 2.77 -2.77 -0.02 | 0.02 -0.02 0.04 | 0.00 0.02", "Si6 | 2.77 0.02 2.77 | 0.03 -0.03 0.03 | 0.00 0.02"]}, "curves_in_HSE06": {"columns": "x | Q in u½Å | the cell's energy in eV above its own minimum, of Ir_Si(+1) | of Ir_Si(0). Brackets mark a point that the curve leaves out, as one charge's electrons are changing their state there or before it, and a dash one that wasn't obtained.", "points": ["-4.54 | -11.68 | 2.572 | –", "-3.28 | -8.44 | 1.386 | –", "-2.14 | -5.51 | 0.600 | –", "-1.05 | -2.69 | 0.143 | (0.230)", "0.00 | 0.00 | 0.000 | 0.125", "0.25 | 0.64 | 0.008 | 0.071", "0.50 | 1.29 | 0.032 | 0.032", "0.75 | 1.93 | 0.071 | 0.008", "1.00 | 2.57 | 0.126 | 0.000", "2.05 | 5.27 | 0.515 | 0.146", "3.11 | 8.02 | 1.172 | 0.609", "4.18 | 10.76 | (2.095) | 1.408", "5.28 | 13.60 | (3.320) | 2.603"]}, "host_crystal": {"primitive_cell_Å": ["2.7734 -2.7734 0.0000", "-2.7734 0.0000 -2.7734", "2.7734 2.7734 0.0000"], "supercell_matrix": [[3, 6, 3], [3, 0, 3], [3, 0, -3]], "nearest_image_Å": 16.6, "means_over_directions_in_HSE06": {"optical_permittivity": 12.37, "static_permittivity": 12.4}, "masses_of_one_band_and_valley_in_HSE06": {"electron": {"density_of_states": 0.33, "harmonic_mean": 0.26}, "hole": {"density_of_states": 0.46, "harmonic_mean": 0.16}}}, "notes_on_the_results": {"notes_with_values_in_HSE06_unless_they_name_another_method": ["In r²SCAN the level stops moving along the line before it reaches the conduction band. An excited state, which an extended curve may follow, or other motions could still take it there, so this doesn't show that electrons are captured slowly."]}, "run_times": ["HSE06 relaxation and search for lower electronic states in our DFT code, 3 runs (216 atoms): 34 to 43 s each on one H100.", "HSE06 in our DFT code: both charges' relaxations, the points of both curves, and the searches for lower electronic states (216 atoms): 385 s on one H100.", "HSE06 relaxation of the perfect supercell, and band edges in the primitive cell, in our DFT code (216 atoms): 20 s on one H200.", "HSE06 electron–phonon couplings with the band edges in our DFT code (216 atoms): 221 s on one H100.", "DD-r²SCAN in our DFT code: both charges' relaxations, the points of both curves, and the searches for lower electronic states (216 atoms): 1,070 s on one H100.", "DD-r²SCAN relaxation of the perfect supercell, and band edges in the primitive cell, in our DFT code (216 atoms): 24 s on one H200.", "HISS in our DFT code: both charges' relaxations, the points of both curves, and the searches for lower electronic states (216 atoms): 440 s on one H100.", "HISS relaxation of the perfect supercell, and band edges in the primitive cell, in our DFT code (216 atoms): 24 s on one H200.", "r²SCAN in our DFT code: both charges' relaxations, the points of both curves, and the searches for lower electronic states (216 atoms): 9,319 s on 32 vCPUs (Intel Xeon).", "r²SCAN relaxation of the perfect supercell, and band edges in the primitive cell, in our DFT code (216 atoms): 63 s on 32 vCPUs (AMD EPYC)."]}